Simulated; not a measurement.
{"material": "amorphous SiO₂/largely crystalline HfO₂ with an oxide layer of 75% Gd and 25% Ge", "family": "dipole layers between amorphous silica and largely crystalline hafnia", "design": {"dopant": "Ge", "codopant": "Gd", "share": 75}, "added_cations_1e14_per_cm2": {"Gd": 5.44, "Ge": 1.81}, "method": "Learned potentials made this structure. NEP89 quenched the two films, and PET-MAD relaxed them, and then, with every mass set to 25 u, melted the middle of the stack at 5000 K, held it at 3200 K for 4.5 ps, cooled it to 1400 K in 9 ps and then to 100 K, and relaxed it. r²SCAN in VASP at 420 eV (PAW, Γ point, dipole correction) then relaxed it for up to 12 steps, towards 0.12 eV/Å. Atoms tagged 0 stayed where the potentials put them, and those tagged 2 moved as one body. A threshold shift is the vacuum step of a blank, which is the same stack with a layer of HfO₂, less this stack's. The learned potential is poor for open 4f shells, so it melted Y in place of Gd, and only the DFT relaxation tells the two apart. There Gd is trivalent, with its 4f electrons held in the core, so their levels are left out of the gap. Our DFT code has no PAW file of Eu, Gd or Yb with 4f in the core, so VASP calculated these cells. The undoped ones are our DFT code's.", "check_against_measurements": "This method missed its check: for six elements, differences between mean shifts were 0.32 V off, where 0.25 was allowed and predicting no change gives 0.44. That supports a large change's direction, and not its size. The other quantities are unchecked. Measured with Gd alone, in other stacks: about −0.35 V from a cap of unknown dose, though +0.11 V without the gate's silicon overlayer (Caraveo-Frescas et al., Applied Physics Letters, 2012). No measured shift was compared for Ge.", "limits": "There is no silicon channel, gate metal or fixed charge, and the layer was put at the interface by hand. The potentials have no explicit long-range electrostatics. PET-MAD's energies favour large dipoles more than r²SCAN's do, so it probably exaggerates differences between layers. The slab's free faces can set its gap. The melt's height is fixed by an assumed volume for each oxide, which the added thickness mostly repeats.", "note": "This is one small glass. Its step scatters from glass to glass by 0.6 to 1.2 V, depending on the layer, so only the mean of many is a prediction. A state's shares are of its weight inside VASP's PAW spheres, and another division would give other shares.", "zero_of_the_shifts": "The blank only adds HfO₂ to HfO₂, which should shift nothing, yet its vacuum step lies 0.26 ± 0.05 V from that of the stack with no layer, for an unknown cause. So the zero of these shifts is unsure by about that much, and those from the blank were mostly more negative than the measured ones.", "threshold_shift_of_all_cells_V": {"mean": -0.382, "standard_error": 0.074, "cells": 127, "mean_from_the_stack_with_no_layer": -0.122}, "r2SCAN": {"vacuum_step_hafnia_less_silica_eV": -0.958, "slab_gap_eV": 4.164, "highest_filled_state_shares": {"Si": 0.0, "O": 0.95, "Hf": 0.02, "Gd": 0.03, "Ge": 0.0}, "lowest_empty_state_shares": {"Si": 0.03, "O": 0.44, "Hf": 0.09, "Gd": 0.19, "Ge": 0.25}, "threshold_shift_V": -1.017, "largest_force_left_eV_per_angstrom": 0.112, "dopants": {"Gd": {"effective_coordination_number": 5.84, "oxygen_bond_angstrom": 2.319, "share_of_its_oxygens_on_Si": 0.42, "share_of_its_oxygens_on_Hf": 0.5}, "Ge": {"effective_coordination_number": 3.93, "oxygen_bond_angstrom": 1.764, "share_of_its_oxygens_on_Si": 0.29, "share_of_its_oxygens_on_Hf": 0.29}}, "Si_O_Si_bridges": 42, "oxygens_on_one_Si": 12, "O_O_bonds": 0}, "structure_from_the_learned_potentials": {"cell_angstrom": [10.5, 10.5, 29.0], "elements": "Si Si O O O Si O Si Si O O Si O O Si O O O O O O Si O O Si Si Si Si O O O Si O O O O Si O Si O O O O O Si O O O Si O O Si O Si O O Si O O O Si O Si O O O O O Si O Si O O O O Hf O Hf O Hf O O Hf O Hf Hf O O Hf O O O Hf O Hf O Hf O O O Hf O Hf O Hf Hf O Hf O O O O O O O O O O O O Hf O O O O Hf Hf O O Hf O O O Hf Hf Hf O Hf O O Hf O O O O Gd Gd O O O O O O O O Gd O Ge Gd Gd O O O Ge Gd", "tags": "011011000100011110110110101111011001110111111100100100111010000011000100212111112222122221121212211111221112212111212121221212121222212221112211111111111111111111111", "positions_angstrom": [[5.265, 9.789, 6.093], [7.488, 5.8, 9.204], [6.026, 2.504, 16.129], [4.364, 3.748, 6.498], [8.516, 5.123, 10.257], [3.776, 4.795, 14.719], [2.082, 4.79, 7.148], [4.171, 7.804, 8.106], [0.012, 1.104, 6.82], [3.397, 9.487, 11.749], [4.382, 6.175, 7.825], [0.307, 8.926, 5.828], [2.952, 1.602, 7.303], [0.707, 3.61, 15.545], [9.282, 9.372, 10.817], [5.495, 0.611, 11.216], [6.214, 5.29, 12.428], [5.263, 8.869, 7.47], [10.067, 3.042, 10.954], [6.506, 7.847, 12.888], [6.665, 4.502, 8.618], [3.379, 8.083, 10.967], [1.776, 2.934, 9.031], [0.81, 10.486, 5.931], [9.816, 1.632, 11.759], [8.231, 9.89, 6.065], [0.662, 7.206, 11.588], [5.969, 6.786, 11.794], [3.747, 4.496, 13.047], [8.238, 1.445, 12.218], [0.596, 0.721, 8.318], [7.101, 0.895, 11.105], [8.58, 3.266, 16.413], [3.448, 6.298, 5.457], [4.139, 8.991, 5.167], [10.138, 0.26, 10.905], [3.814, 0.545, 11.34], [7.256, 2.148, 10.043], [2.056, 1.378, 8.636], [1.85, 7.658, 10.58], [9.454, 8.389, 9.556], [1.401, 7.077, 13.006], [6.586, 6.754, 10.231], [3.479, 1.421, 12.621], [9.994, 4.506, 10.238], [0.438, 1.626, 12.944], [1.498, 8.148, 5.037], [10.365, 4.466, 8.624], [9.723, 3.08, 15.293], [6.758, 9.815, 5.406], [2.825, 8.132, 7.248], [6.132, 3.213, 9.515], [8.307, 6.558, 7.917], [2.994, 7.885, 5.64], [4.143, 8.287, 9.592], [2.964, 0.782, 9.9], [5.154, 4.011, 12.361], [8.932, 0.849, 6.456], [9.932, 8.264, 11.86], [9.318, 9.075, 5.139], [3.603, 5.219, 6.718], [0.397, 2.699, 6.709], [4.455, 2.186, 7.104], [5.073, 0.924, 6.267], [5.16, 3.631, 10.773], [0.272, 5.616, 11.237], [5.297, 2.321, 8.503], [10.45, 8.149, 7.246], [1.056, 3.74, 7.818], [4.318, 7.004, 11.747], [9.045, 8.014, 8.076], [8.076, 9.159, 7.498], [2.037, 5.674, 23.903], [4.005, 1.509, 17.758], [9.033, 5.674, 23.9], [5.696, 8.521, 18.456], [5.201, 6.796, 19.348], [3.755, 5.384, 19.773], [9.004, 9.186, 16.46], [7.245, 0.767, 19.902], [9.026, 2.865, 23.959], [2.032, 0.424, 23.909], [0.284, 1.716, 23.537], [0.288, 0.462, 21.954], [9.029, 3.346, 18.549], [9.04, 9.553, 22.44], [9.038, 0.426, 23.911], [0.283, 3.189, 22.151], [3.785, 6.964, 23.536], [9.703, 1.409, 15.183], [5.434, 1.786, 19.855], [5.534, 8.114, 23.963], [5.983, 8.772, 14.652], [5.53, 0.424, 23.896], [1.827, 8.566, 18.575], [7.293, 0.457, 21.953], [2.036, 4.302, 22.432], [8.998, 4.829, 20.179], [2.02, 4.48, 20.381], [2.104, 1.729, 19.547], [5.459, 2.926, 18.073], [7.253, 10.007, 18.204], [9.03, 4.3, 22.434], [7.271, 5.71, 21.953], [7.048, 5.712, 19.779], [3.764, 0.558, 19.631], [9.048, 1.985, 20.154], [5.528, 4.304, 22.436], [2.037, 2.866, 23.96], [7.578, 7.492, 18.984], [2.035, 8.116, 23.961], [7.395, 1.993, 18.286], [0.521, 9.497, 14.338], [5.915, 8.162, 16.516], [7.289, 8.435, 22.151], [2.109, 1.061, 15.428], [5.53, 5.672, 23.914], [8.958, 9.864, 20.269], [3.773, 0.455, 21.948], [7.136, 4.513, 18.234], [5.536, 9.546, 22.432], [5.528, 2.864, 23.96], [10.413, 7.44, 18.97], [3.786, 8.431, 22.143], [4.165, 9.384, 14.507], [3.78, 1.715, 23.529], [0.476, 5.661, 19.758], [3.782, 3.178, 22.135], [5.614, 9.754, 20.232], [7.284, 6.964, 23.537], [0.288, 8.435, 22.141], [0.289, 5.712, 21.948], [7.278, 3.184, 22.141], [0.302, 0.883, 19.765], [0.288, 6.968, 23.531], [2.037, 9.552, 22.434], [3.789, 5.708, 21.952], [9.023, 8.82, 18.554], [3.833, 4.188, 18.188], [3.747, 9.301, 18.35], [7.28, 1.718, 23.532], [9.04, 8.114, 23.963], [0.252, 4.491, 18.232], [5.524, 4.453, 20.349], [1.397, 8.269, 16.511], [7.769, 0.901, 16.392], [4.354, 1.46, 14.647], [5.213, 5.427, 15.105], [5.808, 2.951, 13.401], [6.549, 0.109, 14.811], [0.298, 9.918, 18.371], [2.025, 9.73, 20.279], [9.144, 3.971, 14.058], [3.462, 3.386, 15.445], [9.957, 6.858, 15.035], [2.535, 8.067, 14.59], [7.735, 9.895, 10.812], [0.734, 0.773, 14.458], [6.909, 4.149, 14.908], [0.561, 5.296, 14.059], [2.312, 6.755, 19.262], [10.433, 1.954, 18.012], [2.58, 5.877, 14.983], [10.321, 8.419, 15.638], [2.044, 2.804, 17.314]]}, "structure_after_r2SCAN": {"cell_angstrom": [10.5, 10.5, 29.0], "elements": "Si Si O O O Si O Si Si O O Si O O Si O O O O O O Si O O Si Si Si Si O O O Si O O O O Si O Si O O O O O Si O O O Si O O Si O Si O O Si O O O Si O Si O O O O O Si O Si O O O O Hf O Hf O Hf O O Hf O Hf Hf O O Hf O O O Hf O Hf O Hf O O O Hf O Hf O Hf Hf O Hf O O O O O O O O O O O O Hf O O O O Hf Hf O O Hf O O O Hf Hf Hf O Hf O O Hf O O O O Gd Gd O O O O O O O O Gd O Ge Gd Gd O O O Ge Gd", "tags": "011011000100011110110110101111011001110111111100100100111010000011000100212111112222122221121212211111221112212111212121221212121222212221112211111111111111111111111", "positions_angstrom": [[5.265, 9.789, 6.093], [7.481, 5.804, 9.19], [5.963, 2.464, 16.042], [4.364, 3.748, 6.498], [8.51, 5.142, 10.25], [3.715, 4.757, 14.656], [2.082, 4.79, 7.148], [4.171, 7.804, 8.106], [0.012, 1.104, 6.82], [3.349, 9.498, 11.707], [4.382, 6.175, 7.825], [0.307, 8.926, 5.828], [2.952, 1.602, 7.303], [0.662, 3.53, 15.409], [9.279, 9.382, 10.796], [5.485, 0.59, 11.189], [6.176, 5.282, 12.382], [5.263, 8.869, 7.47], [10.047, 3.06, 10.943], [6.552, 7.826, 12.817], [6.665, 4.502, 8.618], [3.365, 8.088, 10.945], [1.777, 2.935, 9.03], [0.81, 10.486, 5.931], [9.798, 1.637, 11.721], [8.231, 9.89, 6.065], [0.672, 7.228, 11.535], [5.957, 6.776, 11.75], [3.698, 4.488, 12.978], [8.228, 1.435, 12.194], [0.596, 0.721, 8.318], [7.086, 0.886, 11.089], [8.537, 3.21, 16.295], [3.448, 6.298, 5.457], [4.139, 8.991, 5.167], [10.116, 0.279, 10.841], [3.801, 0.546, 11.308], [7.251, 2.145, 10.031], [2.056, 1.378, 8.636], [1.848, 7.662, 10.506], [9.453, 8.38, 9.552], [1.448, 7.083, 12.926], [6.566, 6.757, 10.19], [3.457, 1.447, 12.56], [9.982, 4.515, 10.227], [0.439, 1.596, 12.882], [1.498, 8.148, 5.037], [10.365, 4.466, 8.624], [9.676, 3.015, 15.166], [6.758, 9.815, 5.406], [2.825, 8.132, 7.248], [6.131, 3.215, 9.508], [8.307, 6.558, 7.917], [2.994, 7.885, 5.64], [4.158, 8.29, 9.586], [2.972, 0.775, 9.866], [5.116, 4.001, 12.32], [8.932, 0.849, 6.456], [9.95, 8.285, 11.833], [9.318, 9.075, 5.139], [3.603, 5.219, 6.718], [0.397, 2.699, 6.709], [4.455, 2.186, 7.104], [5.073, 0.924, 6.267], [5.134, 3.63, 10.733], [0.278, 5.624, 11.207], [5.297, 2.321, 8.503], [10.45, 8.149, 7.246], [1.056, 3.74, 7.818], [4.31, 7.022, 11.733], [9.045, 8.014, 8.076], [8.076, 9.159, 7.498], [1.859, 5.61, 23.696], [3.934, 1.421, 17.585], [8.854, 5.61, 23.692], [5.546, 8.448, 18.302], [5.039, 6.706, 19.128], [3.584, 5.326, 19.589], [8.851, 9.019, 16.278], [7.106, 0.697, 19.731], [8.848, 2.8, 23.752], [1.853, 0.359, 23.702], [0.106, 1.651, 23.33], [0.109, 0.398, 21.746], [8.894, 3.289, 18.418], [8.861, 9.488, 22.232], [8.859, 0.361, 23.703], [0.105, 3.124, 21.943], [3.606, 6.899, 23.328], [9.661, 1.343, 15.08], [5.282, 1.695, 19.703], [5.356, 8.049, 23.755], [5.987, 8.763, 14.539], [5.352, 0.359, 23.688], [1.649, 8.497, 18.44], [7.114, 0.392, 21.745], [1.857, 4.237, 22.224], [8.821, 4.765, 20.002], [1.853, 4.414, 20.183], [1.97, 1.625, 19.351], [5.342, 2.871, 17.972], [7.121, 9.949, 18.046], [8.852, 4.235, 22.226], [7.092, 5.646, 21.746], [6.876, 5.649, 19.581], [3.627, 0.47, 19.437], [8.903, 1.916, 20.011], [5.349, 4.239, 22.228], [1.859, 2.801, 23.752], [7.407, 7.438, 18.839], [1.856, 8.052, 23.754], [7.257, 1.966, 18.177], [0.457, 9.426, 14.236], [5.803, 8.124, 16.375], [7.111, 8.37, 21.943], [2.062, 0.952, 15.366], [5.352, 5.607, 23.706], [8.796, 9.792, 20.088], [3.594, 0.39, 21.74], [6.992, 4.472, 18.025], [5.357, 9.481, 22.225], [5.349, 2.8, 23.752], [10.256, 7.392, 18.836], [3.608, 8.366, 21.935], [4.182, 9.354, 14.365], [3.601, 1.65, 23.322], [0.318, 5.608, 19.582], [3.604, 3.114, 21.927], [5.444, 9.675, 20.041], [7.106, 6.899, 23.33], [0.109, 8.37, 21.933], [0.111, 5.647, 21.741], [7.099, 3.12, 21.933], [0.146, 0.806, 19.587], [0.109, 6.903, 23.324], [1.858, 9.487, 22.226], [3.611, 5.643, 21.744], [8.862, 8.739, 18.381], [3.699, 4.106, 18.041], [3.581, 9.205, 18.183], [7.102, 1.653, 23.324], [8.862, 8.049, 23.755], [0.068, 4.453, 18.066], [5.363, 4.379, 20.14], [1.25, 8.174, 16.415], [7.728, 0.865, 16.28], [4.333, 1.394, 14.613], [5.13, 5.427, 15.044], [5.776, 2.94, 13.346], [6.526, 0.094, 14.662], [0.115, 9.85, 18.19], [1.848, 9.669, 20.1], [9.096, 3.883, 13.924], [3.412, 3.336, 15.351], [9.897, 6.739, 14.837], [2.532, 8.021, 14.582], [7.726, 9.889, 10.794], [0.69, 0.694, 14.38], [6.874, 4.154, 14.877], [0.558, 5.191, 13.851], [2.142, 6.679, 19.085], [10.271, 1.888, 17.879], [2.496, 5.803, 14.932], [10.214, 8.301, 15.468], [1.955, 2.73, 17.186]]}, "run_times": ["melt and quench of 2 cells with the learned potential PET-MAD, 64 runs (165 atoms): 3,140 to 6,475 s each on 4 vCPUs (AMD EPYC, Intel Xeon).", "r²SCAN relaxation in VASP, 128 runs (165 atoms): 1,196 to 7,557 s each on 16 vCPUs (AMD EPYC, Intel Xeon).", "HSE06 single point in VASP, 4 runs (165 atoms): 1,632 to 2,377 s each on 16 vCPUs (AMD EPYC)."]}